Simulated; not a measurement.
{"formula": "BaGdFe2O5", "space_group": "Pmma", "property": "electric field gradients and quadrupole couplings", "method": {"name": "r²SCAN+U (U = 2.5 eV on Fe)", "program": "dft", "known_error": "In our tests on 74 crystals, none a known magnet or with a U, 83 quadrupole couplings lay typically 10% from the measured ones, but small ones can be far off, and in four salts with nearly degenerate d orbitals Fe's Mössbauer splittings were mostly 1.6 to 3 times too large."}, "notes": ["The gradients are for atoms at rest. Vzz is the tensor's principal value of largest size. A coupling is the size of eQVzz/h, for the isotope's tabulated quadrupole moment Q (Stone, IAEA, INDC(NDS)-0833, 2021). A site's number counts its element's sites in the structure's order.", "Spin–orbit coupling is left out, which can move the gradients at and beside Gd. In our tests it moved some heavy elements' by next to nothing, and Bi's in Bi₂Se₃ by over half.", "The gradient at Gd is less sure than the known error says: in our tests on three metals, Gd's was 0.4 to 1.6 times the measured one.", "The gradients are those of the magnetic state, whose order, uneven filling of the orbitals or slight distortion can give a site a gradient or an asymmetry that the structure's symmetry forbids. Where it makes a site's atoms differ, the largest is given. An NQR line leaves out the hyperfine field of that order, which would split it.", "The remaining notes are on the crystal's structure and ground state.", "In our tests on oxides, the gap in r²SCAN with a U missed measured ones by 0.5 eV on average, and was about as often too wide as too narrow.", "r²SCAN+U can choose the wrong magnetic order, or give one to a crystal that really has none."], "caution": "The crystal's structure or ground state is in some doubt; see the notes after the results.", "structure": {"cell": {"a": 8.117, "b": 3.861, "c": 7.597}, "sites": [["Ba", "2a", 0, 0, 0], ["Gd", "2c", 0, 0, 0.5], ["Fe", "2f", 0.25, 0.5, 0.2529], ["Fe", "2f", 0.25, 0.5, 0.7326], ["O", "2e", 0.25, 0, 0.3114], ["O", "2e", 0.25, 0, 0.6811], ["O", "2f", 0.25, 0.5, 0.0046], ["O", "4j", 0.0131, 0.5, 0.3087]], "relaxed_in": "r²SCAN+U (U = 2.5 eV on Fe)", "starting_structure": "a measured one from the Crystallography Open Database"}, "values": {"sites": {"Ba": {"Vzz_1e21_V_per_m2": 6.99, "asymmetry": 0.21, "isotope": "137Ba", "quadrupole_coupling_size_MHz": 39.9, "highest_NQR_line_MHz": 20.1}, "Gd": {"Vzz_1e21_V_per_m2": 3.91, "asymmetry": 0.46, "isotope": "155Gd", "quadrupole_coupling_size_MHz": 120, "highest_NQR_line_MHz": 62.1}, "Fe1": {"Vzz_1e21_V_per_m2": 3.81, "asymmetry": 0.75}, "Fe2": {"Vzz_1e21_V_per_m2": 11.2, "asymmetry": 0.5}, "O1": {"Vzz_1e21_V_per_m2": 4.69, "asymmetry": 0.66, "Vzz_axis": "along b", "isotope": "17O", "quadrupole_coupling_size_MHz": 2.9, "highest_NQR_line_MHz": 0.812}, "O2": {"Vzz_1e21_V_per_m2": 3.84, "asymmetry": 0.33, "Vzz_axis": "along b (towards a neighbouring Fe)", "isotope": "17O", "quadrupole_coupling_size_MHz": 2.38, "highest_NQR_line_MHz": 0.699}, "O3": {"Vzz_1e21_V_per_m2": 5.13, "asymmetry": 0.2, "Vzz_axis": "along c (towards a neighbouring Fe)", "isotope": "17O", "quadrupole_coupling_size_MHz": 3.17, "highest_NQR_line_MHz": 0.944}, "O4": {"Vzz_1e21_V_per_m2": 4.18, "asymmetry": 0.46, "Vzz_axis": "towards a neighbouring Fe", "isotope": "17O", "quadrupole_coupling_size_MHz": 2.59, "highest_NQR_line_MHz": 0.748}}}, "ground_state": {"method": "r²SCAN+U", "program": "dft", "energy_above_hull_meV_per_atom": 12, "magnetic_order": "antiferromagnetic"}, "notes_on_the_results": {"notes": ["By Löwdin's projections, O1's p orbital along the axis of Vzz holds 1.65 electrons, and the two across it 1.72 each on average; O3's p orbital along the axis of Vzz holds 1.65 electrons, and the two across it 1.73 each on average; O4's p orbital along the axis of Vzz holds 1.66 electrons, and the two across it 1.71 each on average. These counts move charge from anions to cations, so they compare only between sites with like neighbours, and to about 0.03 electron. In our tests an imbalance of under 0.2 electron followed the gradient poorly.", "The remaining notes are on the crystal's structure and ground state.", "The lowest calculated mixture of competing phases rests on the fitted energy of Fe, with which that metal's compounds are usually off by 0.1 eV for each of its atoms, and seldom by over 0.3. Alloys and other metal-rich compounds of Fe are left out in r²SCAN+U, and one of them might lower the mixture.", "The electrons with a U may settle in several states, and this is the lowest that a search found in this cell."]}, "run_times": {"this_property": ["r²SCAN+U single point with electric field gradients (36 atoms, 96 k-points, spin-polarised): 2.2 min on 16 vCPUs (AMD EPYC).", "r²SCAN+U single point (36 atoms, 96 k-points, spin-polarised): 2.4 min on 16 vCPUs (AMD EPYC).", "Together these used 73 vCPU-minutes."]}}